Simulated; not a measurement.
{"reaction": "Mg(vinyl)2 → Mg(vinyl) + vinyl", "what": "Loss of vinyl from divinylmagnesium as a radical, in the gas", "ligands": {"vinyl": "vinyl"}, "about": "Each species is calculated as one uncharged molecule in vacuum, in its lowest form found, whatever its form in a real solid, liquid or vapour. Molecules are chosen to fill series, and some have never been made.", "series": ["Loss of vinyl from M(vinyl)2 as a radical, in the gas", "Loss of X from MgX2 as a radical, in the gas", "Loss of vinyl from Mg(vinyl)Z as a radical, in the gas"], "method": {"program": "The DFT code, in Gaussian basis sets, with all electrons and scalar relativity (X2C).", "structures": "Shapes, conformers and spins were searched with the learned potential OrbMol-v2. The lowest few of each spin were then relaxed in PBE0-D3(BJ), which also gave the harmonic vibrations. That used x2c-TZVPPall on C and H, and the energies' basis on other atoms.", "energies": "Single points on those structures, each with a search for lower electronic states, in x2c-TZVPPall (quadruple zeta from K on) with added diffuse functions, and with no counterpoise correction. Open shells are unrestricted, and so is a singlet where that lowers it. Each species has the spin that is lowest in ωB97M-V, which is the main method. ωB97M(2) is a double hybrid.", "CCSD(T)": "On restricted Hartree–Fock orbitals, in x2c-TZVPPall, plus MP2's change on going to x2c-QZVPPall with added diffuse functions. Hf to Hg instead have cc-pwCVTZ-PP and cc-pwCVQZ-PP, with core potentials. The valence is correlated, with any shells just under it, and the rest is frozen. It isn't extrapolated to a complete basis.", "thermal_terms": "An ideal gas at 1 bar, of rigid rotors with PBE0-D3(BJ)'s unscaled harmonic vibrations. The entropy of modes under about 100 cm⁻¹ is damped by Grimme's formula. Only one conformer counts, so entropies and free energies of floppy molecules are rough. All the methods share these terms, and the spin–orbit shift.", "charges_and_bond_orders": "Intrinsic charges and spin populations come from the DFT code's own form of intrinsic atomic orbitals, and bond orders are Wiberg–Mayer indices in similar orbitals.", "spin_orbit_coupling": "Only degenerate radicals' first-order lowering is counted, from their PBE0 orbitals, or for a free atom from the DFT code's built-in PBE atom."}, "check_against_measurements": "This reaction counts as unchecked, as the check had too few cases like it. On 36 measured main-group bond enthalpies (nearly all to H, halogens or alkyls, and none of them to Ga or In), ωB97M-V is off by a mean of 10 kJ/mol (3.1%), and passes the marks that were set beforehand.", "check_of_the_search": "Of 139 random reactions that were searched again, with 2.5 times the effort and other random starts, 0 of 263 species and 2 of 32 saddles came out over 4 kJ/mol lower. The largest fall in a barrier was 41 kJ/mol (13%). The reaction enthalpies moved by a mean of 0.1 kJ/mol (0.04%). That leaves out 1 whose repeat hadn't ended.", "products_less_reactants": {"enthalpy_at_298_K_kJ_per_mol": {"ωB97M-V": 306.3, "PBE0-D3(BJ)": 280.5, "r²SCAN-D4": 269.3, "ωB97M(2)": 297.9, "CCSD(T)": 301.1}, "agreement": "The 5 values agree on its sign. They span 37 kJ/mol, or 12% of ωB97M-V's.", "its_parts_kJ_per_mol": {"ωB97M-V electronic energy": 317.7, "spin–orbit shift": 0.0, "PBE0-D3(BJ) zero-point energy": -12.6, "heating to 298 K": 1.2}, "PBE0-D3(BJ)_entropy_at_298_K_J_per_mol_K": 152, "ωB97M-V_Gibbs_energy_at_1_bar_kJ_per_mol": {"298 K": 261, "500 K": 228, "700 K": 195}, "D3(BJ)_dispersion's_part_of_PBE0's_value_kJ_per_mol": 3.2}, "the_broken_bond_in_PBE0-D3(BJ)": {"ligand": "vinyl", "distances_Å": {"Mg–C": 2.072}, "bond_order": 0.46, "relaxed_force_constant_N_per_m": 172, "ligand's_intrinsic_charge_e": -0.71, "ligand's_Bader_charge_e": -0.79, "electronic_energy_to_part_the_unrelaxed_fragments_kJ_per_mol": 320, "their_relaxation_afterwards_kJ_per_mol": {"the rest": 0, "the ligand": -29}}, "ceilings_on_the_rate": {"method": "A rough ceiling, as no path was searched: the equilibrium constant, times the rate at which the two products would rejoin if every collision of hard spheres 5 Å across did so, and at most kT/h. A barrier to rejoining, a change of spin or the need to line up makes the real rate lower, perhaps by powers of ten. It's the forward rate alone, in the high-pressure limit, so a small molecule at a reactor's pressure can be far slower, and a surface far faster. The rates aren't checked against measurements, and an error of 10 kJ/mol changes one 8-fold at 300 °C. The methods share their entropies, whose error can be tenfold too, and isn't in the spread.", "200 °C": {"log10_of_the_rate_per_s": {"ωB97M-V": -15.7, "PBE0-D3(BJ)": -12.8, "r²SCAN-D4": -11.6, "ωB97M(2)": -14.8, "CCSD(T)": -15.1}, "spread_across_methods_in_powers_of_ten": 4.1, "in_ωB97M-V": {"set_by": "the products' parting", "ΔH_kJ_per_mol": 305, "log10_of_the_prefactor_of_exp(−ΔH/RT)_per_s": 18.0}}, "300 °C": {"log10_of_the_rate_per_s": {"ωB97M-V": -9.8, "PBE0-D3(BJ)": -7.4, "r²SCAN-D4": -6.4, "ωB97M(2)": -9.0, "CCSD(T)": -9.3}, "spread_across_methods_in_powers_of_ten": 3.4, "in_ωB97M-V": {"set_by": "the products' parting", "ΔH_kJ_per_mol": 304, "log10_of_the_prefactor_of_exp(−ΔH/RT)_per_s": 18.0}}, "400 °C": {"log10_of_the_rate_per_s": {"ωB97M-V": -5.6, "PBE0-D3(BJ)": -3.6, "r²SCAN-D4": -2.7, "ωB97M(2)": -4.9, "CCSD(T)": -5.2}, "spread_across_methods_in_powers_of_ten": 2.9, "in_ωB97M-V": {"set_by": "the products' parting", "ΔH_kJ_per_mol": 303, "log10_of_the_prefactor_of_exp(−ΔH/RT)_per_s": 17.9}}}, "species": [{"species": "Mg(vinyl)2", "name": "divinylmagnesium", "formula": "C4H6Mg", "spin": "singlet", "starts_relaxed": {"by the learned potential": 32, "by DFT, until clearly higher": 2}, "in_PBE0-D3(BJ)": {"bonds_to_the_centre": [{"ligand": "vinyl", "count": 2, "distances_Å": {"Mg–C": 2.072}, "bond_order": 0.46, "relaxed_force_constant_N_per_m": 172, "ligand's_intrinsic_charge_e": -0.71}], "angles_degrees": {"C–Mg–C": [178]}, "centre's_charge_e": {"intrinsic": 1.41, "Bader": 1.59}, "dipole_moment_D": 0.21, "highest_filled_level_eV": -6.78, "orbital_gap_eV": 6.12, "zero_point_energy_kJ_per_mol": 214.3, "entropy_at_298_K_J_per_mol_K": 361, "strongest_harmonic_infrared_bands_[cm⁻¹,km/mol]": [[387, 96], [638, 110], [989, 86], [3088, 78], [3148, 69]], "atoms_Å": "Mg 0.000 0.000 0.000; C -1.532 -2.592 -0.010; C -1.366 -1.427 0.625; H -2.247 -3.349 0.312; H -0.961 -2.867 -0.895; H -2.012 -1.297 1.497; C 2.238 1.978 0.287; C 1.404 1.405 -0.588; H 2.983 2.721 0.003; H 2.230 1.741 1.350; H 1.534 1.745 -1.618"}}, {"species": "Mg(vinyl)", "name": "vinylmagnesium", "formula": "C2H3Mg", "spin": "doublet", "⟨S²⟩_in_ωB97M-V": 0.754, "starts_relaxed": {"by the learned potential": 24, "by DFT, until clearly higher": 3}, "in_PBE0-D3(BJ)": {"bonds_to_the_centre": [{"ligand": "vinyl", "count": 1, "distances_Å": {"Mg–C": 2.101}, "bond_order": 0.48, "relaxed_force_constant_N_per_m": 145, "ligand's_intrinsic_charge_e": -0.74}], "centre's_charge_e": {"intrinsic": 0.74, "Bader": 0.76}, "centre's_intrinsic_spin_population": 0.74, "dipole_moment_D": 1.01, "highest_filled_level_eV": -4.9, "orbital_gap_eV": 2.74, "zero_point_energy_kJ_per_mol": 105.5, "entropy_at_298_K_J_per_mol_K": 279, "strongest_harmonic_infrared_bands_[cm⁻¹,km/mol]": [[506, 34], [981, 35], [1244, 37], [3070, 36], [3090, 40]], "atoms_Å": "Mg 0.000 0.000 0.000; C -0.336 -0.869 2.872; C 0.439 -1.003 1.793; H -1.226 -0.240 2.881; H -0.135 -1.376 3.816; H 1.303 -1.662 1.912"}}, {"species": "vinyl", "name": "vinyl radical", "formula": "C2H3", "smiles": "[CH]=C", "spin": "doublet", "⟨S²⟩_in_ωB97M-V": 0.762}], "run_times": ["search over shapes, conformers and spins, with the learned potential OrbMol-v2, 3 runs (5 to 11 atoms): 14 to 76 s each on 4 vCPUs (AMD EPYC).", "PBE0-D3(BJ) relaxations and vibrations, in the DFT code, 3 runs (5 to 11 atoms): 19 to 97 s each on 4 vCPUs (AMD EPYC).", "single points in four functionals, with PBE0's charges and bond orders, in the DFT code, 3 runs (5 to 11 atoms): 16 to 68 s each on 4 vCPUs (AMD EPYC).", "CCSD(T) in a triple-zeta basis, and MP2 in a quadruple-zeta one, in the DFT code (11 atoms): 54 s on 8 vCPUs (AMD EPYC).", "CCSD(T) in a triple-zeta basis, and MP2 in a quadruple-zeta one, in the DFT code, 2 runs (5 to 6 atoms): 8 to 38 s each on 4 vCPUs (AMD EPYC).", "PBE0-D3(BJ) single points of the two unrelaxed fragments, in the DFT code (6 atoms): 6 s on 4 vCPUs (AMD EPYC)."]}